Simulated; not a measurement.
{"formula": "SrMgGe", "space_group": "Pnma", "property": "vacancy", "of": {"defect": "Mg vacancy", "charge": 0}, "method": {"name": "r²SCAN supercell, relaxed in a fixed cell", "program": "dft", "known_error": "In 25 pure metals the vacancy's energy was 0.3 eV from the measured one on average and up to 1.1 eV off, and five vacancies other than O's in compounds with a gap were 0.2 to 1.1 eV too low; no alloy or metallic compound was checked, and of magnetic compounds only two oxides, whose O vacancies were 0.3 and 0.9 eV too high."}, "notes": ["It is in a supercell of 72 atoms that repeats every 11.6 Å.", "In the compound the chemical potential of Mg is at most its element's, and wherever it is lower, the vacancy costs less by as much.", "This functional tends to spread holes that may really be localised, with a distortion and a deep level, and no starting structure was made to localise a single one.", "Only the neutral defect was calculated, though in a crystal with a gap a charged one may cost less.", "The remaining notes are on the crystal's structure and ground state.", "A real form can lie above another if it is made at high pressure or temperature. DFT can also misrank two forms, as r²SCAN puts rutile above anatase, and hcp Co above bcc."], "caution": "Some of these results are doubtful; see the notes after them.", "values": {"formation_energy_with_its_atom_put_in_its_element_eV": 1.31, "the_same_with_no_atom_moved_eV": 1.83, "element_as": "hcp Mg (space group P6_3/mmc)", "change_of_net_moment_muB": 0.0}, "structure": {"cell": {"a": 7.842, "b": 4.605, "c": 8.567}, "sites": [["Sr", "4c", 0.0151, 0.25, 0.1834], ["Mg", "4c", 0.1413, 0.25, 0.5629], ["Ge", "4c", 0.2803, 0.25, 0.8914]], "relaxed_in": "r²SCAN", "starting_structure": "a calculated one from the Materials Project"}, "ground_state": {"method": "r²SCAN", "program": "dft", "energy_above_hull_meV_per_atom": 11, "magnetic_order": "none"}, "notes_on_the_results": {"notes": ["Relaxing moves the nearest atoms: 4 Ge by 0.09 to 0.24 Å outwards.", "The crystal's gap in r²SCAN is 0.31 eV, and the vacancy leaves 2.0 holes in the valence band or near it. Electrons or holes crowd the band of so small a cell, and an estimate of that, 0.26 eV, has been taken off the energy. Even so, the vacancy's energy can lie 0.5 eV from a lone one's.", "A learned potential (PET-OMat) gave DFT its first guess, and found no other low minimum by pushing the atoms around this vacancy.", "The remaining notes are on the crystal's structure and ground state.", "The crystal lies 11 meV per atom above another structure of this formula, one built by analogy with a form of BaMgGe, in space group P4/nmm.", "In r²SCAN, a gap as narrow as this crystal's is often half the real one, or less."]}, "run_times": {"this_property": ["The learned potential PET-OMat, relaxations of a supercell with a vacancy (71 atoms, 1 defect position): 37 s on 16 vCPUs (AMD EPYC).", "r²SCAN relaxation in a fixed cell, 2 runs (8 k-points): 33 s (72 atoms, 5 steps) and 84 s (71 atoms, 4 steps) on 16 vCPUs.", "r²SCAN single point, 4 runs (71 atoms): from 22 s (8 k-points) to 75 s (8 k-points, spin-polarised) on 16 vCPUs (AMD EPYC), summing to 3.5 min.", "r²SCAN single point, 2 runs (12 atoms): 7 s (48 k-points) and 15 s (192 k-points) on 4 vCPUs (AMD EPYC).", "Together these used 99 vCPU-minutes.", "Its runs, timed or not, include those on the perfect crystal, but not any shared ones behind its element's energy."]}}